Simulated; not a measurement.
{"material": "amorphous Hf₀.₉Sc₀.₁O₁.₆₇N₀.₁₉ on GaN", "family": "amorphous insulators on GaN and silicon carbide", "design": {"channel": "GaN", "host": "Hf", "guest": "Sc", "share": 0.1, "nitrogen": 0.1}, "what": "one cell of amorphous Hf₀.₉Sc₀.₁O₁.₆₇N₀.₁₉", "formula": "Hf32Sc4N6O61", "method": "Quenched from the melt with the learned potential PET-MAD, which also gave the vibrations, and relaxed with its cell in r²SCAN (our DFT code). The gap with vibrations is from one snapshot, so its difference from the gap at rest is noisy. A gap is at Γ. It passes over one filled level for every 20 anions, and up to as many empty ones that are spread over fewer than ten atoms. The optical permittivity is from r²SCAN in VASP.", "check_against_measurements": {"summary": "Barriers for holes were compared with 18 photoemission values from three groups, mostly of simple oxides on GaN. A change of insulator within one group's values was 0.63 eV off, against 1.03 eV for predicting no change, but among the metal oxides alone it was hardly better than predicting no change. Barriers for electrons failed the same check (1.6 eV off, no better than no change), and oxynitrides, the interface's own dipole and the other properties are unchecked.", "properties": {"barrier for holes": {"bar": "missed, with an error in a change of 0.63 eV, where 0.5 was allowed and predicting no change gives 1.03", "least_change_taken_as_resolved": "0.65 eV"}}, "failed": {"barrier for electrons": "an error in a change of 1.63 eV, against a bar of 0.50 and 1.60 for predicting no change"}}, "known_limit": "Against 12 measured cases on GaN and SiC, ten of this method's conduction edges were within about 0.8 eV, as often high as low. MgO's was about 3 eV too low, and that of an oxide of Al and Ti 1.5 eV too high. So a change in the barrier for electrons between insulators was no better than predicting none.", "caveats": ["By our own rule, a cell is partly crystallised if its cations' strongest Bragg peak is over half a perfect crystal's. Glassy ones have 0.15 to 0.4 of it, and some lie between.", "The hybrid's gaps of these glasses can miss those of real films by about 2 eV either way. Silica's is 9.9 eV against a measured 8.9 (Afanas'ev and Stesmans, 2000), and MgO's barriers on GaN are 2.3 eV for holes and 0.1 for electrons, against a measured 1.2 and 2.8 (Supardan and colleagues, 2019)."], "quench_ps": 13.8, "partly_crystallised": false, "density_g_cm3": 8.585, "optical_permittivity_zz": 4.461, "gap_ev": {"r2scan": 3.912, "hse06": 4.845, "dielectric_dependent_pbe0": 5.378, "dielectric_dependent_pbe0_with_vibrations": 5.12}, "cations": {"Hf": {"anions_around": 6.5, "median_bond_angstrom": 2.117}, "Sc": {"anions_around": 6.25, "median_bond_angstrom": 2.125}}, "largest_force_left_ev_angstrom": 0.029, "structure_from_learned_potential": {"lattice_angstrom": [[11.052, 0.0, 0.0], [0.0, 11.052, 0.0], [0.0, 0.0, 11.052]], "sites_fractional": [["O", 0.795, 0.2483, 0.4498], ["Hf", 0.6272, 0.5109, 0.2425], ["Hf", 0.3911, 0.5809, 0.1019], ["O", 0.5473, 0.9289, 0.083], ["Hf", 0.434, 0.7457, 0.3558], ["O", 0.1371, 0.2303, 0.1195], ["O", 0.5981, 0.1258, 0.9052], ["Hf", 0.6683, 0.8049, 0.1967], ["O", 0.2449, 0.2074, 0.6975], ["O", 0.4651, 0.846, 0.7247], ["Hf", 0.0596, 0.5498, 0.5503], ["O", 0.4696, 0.6848, 0.5333], ["O", 0.7357, 0.8088, 0.0236], ["O", 0.9635, 0.1531, 0.3088], ["Sc", 0.3175, 0.1927, 0.9205], ["Hf", 0.1782, 0.8451, 0.1397], ["O", 0.8642, 0.0418, 0.9202], ["N", 0.7143, 0.6029, 0.5727], ["Hf", 0.0761, 0.2413, 0.758], ["O", 0.2546, 0.4619, 0.1546], ["O", 0.6312, 0.3991, 0.6535], ["Hf", 0.7855, 0.7358, 0.4742], ["O", 0.5916, 0.1155, 0.343], ["O", 0.9712, 0.7367, 0.5057], ["O", 0.2459, 0.6872, 0.7817], ["O", 0.3125, 0.8399, 0.4448], ["O", 0.6347, 0.1401, 0.1258], ["O", 0.4282, 0.5241, 0.7013], ["O", 0.3502, 0.0321, 0.8481], ["O", 0.6558, 0.8604, 0.5246], ["Hf", 0.6535, 0.0392, 0.5008], ["Hf", 0.5623, 0.2838, 0.0367], ["Hf", 0.9943, 0.1264, 0.0227], ["N", 0.6768, 0.4247, 0.963], ["O", 0.5285, 0.0888, 0.6175], ["O", 0.1659, 0.5579, 0.9549], ["O", 0.8588, 0.2118, 0.1038], ["Hf", 0.7881, 0.4261, 0.5092], ["O", 0.079, 0.802, 0.3003], ["Hf", 0.8485, 0.6091, 0.7316], ["O", 0.8401, 0.7793, 0.2893], ["O", 0.8137, 0.0117, 0.3996], ["O", 0.5308, 0.8872, 0.2996], ["O", 0.1975, 0.6659, 0.5342], ["O", 0.6766, 0.9251, 0.8119], ["Hf", 0.2245, 0.3023, 0.5482], ["Hf", 0.6986, 0.0019, 0.0001], ["O", 0.4206, 0.5477, 0.9304], ["Sc", 0.1752, 0.955, 0.8134], ["Hf", 0.2776, 0.5117, 0.8103], ["Hf", 0.5638, 0.4512, 0.8156], ["O", 0.0396, 0.7162, 0.0945], ["Hf", 0.5147, 0.0209, 0.7776], ["Hf", 0.9461, 0.6207, 0.2249], ["N", 0.0547, 0.9957, 0.1444], ["Hf", 0.1506, 0.122, 0.2641], ["O", 0.3903, 0.3887, 0.4903], ["O", 0.0032, 0.0779, 0.6993], ["Hf", 0.8642, 0.9558, 0.7559], ["Sc", 0.8356, 0.3908, 0.0661], ["O", 0.0652, 0.0025, 0.4292], ["N", 0.0456, 0.269, 0.5645], ["O", 0.2893, 0.0012, 0.221], ["O", 0.2154, 0.3445, 0.8857], ["Hf", 0.3283, 0.7577, 0.6385], ["Hf", 0.1272, 0.8327, 0.4792], ["O", 0.3238, 0.7342, 0.1899], ["O", 0.4602, 0.3126, 0.8806], ["Hf", 0.1204, 0.3993, 0.0378], ["O", 0.2564, 0.2366, 0.3641], ["Hf", 0.9391, 0.1315, 0.5102], ["Hf", 0.3073, 0.4149, 0.3235], ["O", 0.908, 0.5335, 0.406], ["Hf", 0.7262, 0.6303, 0.9833], ["Hf", 0.062, 0.7031, 0.8975], ["Hf", 0.5226, 0.5061, 0.5401], ["O", 0.7845, 0.9821, 0.1757], ["O", 0.632, 0.4381, 0.4079], ["O", 0.9058, 0.4562, 0.6452], ["O", 0.1656, 0.4588, 0.4156], ["Hf", 0.9382, 0.9413, 0.2802], ["O", 0.6368, 0.6837, 0.3419], ["O", 0.7143, 0.3465, 0.2066], ["Hf", 0.7669, 0.1736, 0.2651], ["O", 0.9859, 0.3087, 0.9296], ["N", 0.7838, 0.5786, 0.1574], ["O", 0.8159, 0.7881, 0.6794], ["O", 0.4888, 0.4201, 0.1494], ["Hf", 0.4778, 0.0465, 0.2011], ["O", 0.5598, 0.6589, 0.1215], ["O", 0.1306, 0.1161, 0.8952], ["O", 0.7939, 0.0655, 0.6207], ["O", 0.1931, 0.8411, 0.962], ["O", 0.009, 0.8651, 0.8223], ["O", 0.6527, 0.6266, 0.8099], ["O", 0.9919, 0.4592, 0.1501], ["Sc", 0.624, 0.7663, 0.6872], ["O", 0.1795, 0.446, 0.6628], ["O", 0.428, 0.5602, 0.3165], ["O", 0.2029, 0.8923, 0.6436], ["O", 0.4066, 0.1803, 0.0842], ["O", 0.0271, 0.6359, 0.7185], ["N", 0.8895, 0.6133, 0.9127]]}, "structure_after_r2scan": {"lattice_angstrom": [[11.062, -0.107, -0.222], [-0.107, 10.886, -0.019], [-0.222, -0.019, 11.171]], "sites_fractional": [["O", 0.7845, 0.2301, 0.4546], ["Hf", 0.6293, 0.5145, 0.2401], ["Hf", 0.384, 0.5781, 0.0974], ["O", 0.5483, 0.9328, 0.0744], ["Hf", 0.4322, 0.7469, 0.3541], ["O", 0.127, 0.234, 0.134], ["O", 0.6015, 0.1297, 0.9032], ["Hf", 0.6621, 0.8058, 0.1917], ["O", 0.2426, 0.207, 0.7072], ["O", 0.4671, 0.8462, 0.7231], ["Hf", 0.0557, 0.5436, 0.5519], ["O", 0.4739, 0.6903, 0.5323], ["O", 0.7351, 0.8151, 0.0239], ["O", 0.9407, 0.1391, 0.3174], ["Sc", 0.3144, 0.1926, 0.9068], ["Hf", 0.1727, 0.8422, 0.14], ["O", 0.8688, 0.0338, 0.9246], ["N", 0.7202, 0.6054, 0.5635], ["Hf", 0.0749, 0.2461, 0.7613], ["O", 0.2633, 0.447, 0.16], ["O", 0.6216, 0.4047, 0.6538], ["Hf", 0.7853, 0.7565, 0.4702], ["O", 0.5998, 0.1104, 0.3388], ["O", 0.9725, 0.7225, 0.5043], ["O", 0.2448, 0.6909, 0.7881], ["O", 0.3082, 0.8331, 0.4398], ["O", 0.6288, 0.1489, 0.1238], ["O", 0.4217, 0.5446, 0.6986], ["O", 0.3514, 0.0304, 0.8389], ["O", 0.6457, 0.8723, 0.5242], ["Hf", 0.6593, 0.0555, 0.5077], ["Hf", 0.5559, 0.2869, 0.0247], ["Hf", 0.9986, 0.1273, 0.0267], ["N", 0.6763, 0.4249, 0.9561], ["O", 0.5321, 0.0944, 0.6153], ["O", 0.1884, 0.5661, 0.9721], ["O", 0.8517, 0.2042, 0.0962], ["Hf", 0.787, 0.4265, 0.4989], ["O", 0.0724, 0.7948, 0.3009], ["Hf", 0.8481, 0.6091, 0.7253], ["O", 0.8376, 0.775, 0.2861], ["O", 0.8453, 0.9554, 0.4439], ["O", 0.5241, 0.886, 0.2866], ["O", 0.1962, 0.6608, 0.5378], ["O", 0.678, 0.9286, 0.8081], ["Hf", 0.2254, 0.2984, 0.5554], ["Hf", 0.7032, 0.0104, 0.003], ["O", 0.4274, 0.5478, 0.9297], ["Sc", 0.1728, 0.9556, 0.8068], ["Hf", 0.2803, 0.5155, 0.8148], ["Hf", 0.5608, 0.4595, 0.8104], ["O", 0.0382, 0.7141, 0.0921], ["Hf", 0.5154, 0.0225, 0.7735], ["Hf", 0.9472, 0.6232, 0.228], ["N", 0.0521, 0.995, 0.1506], ["Hf", 0.1579, 0.1122, 0.271], ["O", 0.3855, 0.3922, 0.5001], ["O", 0.0124, 0.0698, 0.7002], ["Hf", 0.865, 0.9574, 0.7586], ["Sc", 0.8368, 0.3901, 0.0602], ["O", 0.086, 0.0089, 0.4218], ["N", 0.0454, 0.2676, 0.568], ["O", 0.2928, 0.0046, 0.221], ["O", 0.209, 0.3493, 0.8885], ["Hf", 0.3312, 0.746, 0.6417], ["Hf", 0.1293, 0.8295, 0.4793], ["O", 0.3175, 0.7293, 0.1903], ["O", 0.4542, 0.315, 0.8674], ["Hf", 0.1227, 0.4006, 0.0431], ["O", 0.2551, 0.236, 0.3739], ["Hf", 0.9417, 0.1234, 0.5141], ["Hf", 0.2999, 0.4174, 0.335], ["O", 0.9081, 0.5147, 0.3982], ["Hf", 0.733, 0.6356, 0.9774], ["Hf", 0.0668, 0.7018, 0.8986], ["Hf", 0.5256, 0.5108, 0.5359], ["O", 0.7737, 0.9846, 0.1913], ["O", 0.6247, 0.434, 0.4043], ["O", 0.9006, 0.4517, 0.6419], ["O", 0.1587, 0.4575, 0.4191], ["Hf", 0.934, 0.9402, 0.2838], ["O", 0.6373, 0.6884, 0.3413], ["O", 0.73, 0.3563, 0.212], ["Hf", 0.7624, 0.1831, 0.2613], ["O", 0.985, 0.309, 0.932], ["N", 0.7829, 0.5837, 0.1519], ["O", 0.8177, 0.7934, 0.674], ["O", 0.4965, 0.4229, 0.1402], ["Hf", 0.4796, 0.0471, 0.1921], ["O", 0.5522, 0.6608, 0.1238], ["O", 0.1304, 0.117, 0.8992], ["O", 0.7977, 0.0796, 0.632], ["O", 0.1915, 0.8477, 0.9666], ["O", 0.0099, 0.8605, 0.821], ["O", 0.6567, 0.6314, 0.8027], ["O", 0.9938, 0.4653, 0.1439], ["Sc", 0.624, 0.7723, 0.6795], ["O", 0.1798, 0.4425, 0.6673], ["O", 0.4272, 0.5579, 0.3209], ["O", 0.2073, 0.8866, 0.6424], ["O", 0.4028, 0.1787, 0.0707], ["O", 0.0285, 0.6285, 0.7233], ["N", 0.8915, 0.6133, 0.9086]]}, "run_times": ["r²SCAN and HSE06 on the channel's crystal in our DFT code (4 atoms): 11 s on 16 vCPUs (Intel Xeon).", "melt, quench and vibrations of the glass with PET-MAD, 6 runs (103 atoms): 1,043 to 2,090 s each on 4 vCPUs (AMD EPYC, Intel Xeon).", "r²SCAN relaxation of the glass in our DFT code, 6 runs (103 atoms): 337 to 747 s each on 16 vCPUs (AMD EPYC, Intel Xeon).", "levels of the glass in our DFT code, once with HSE06 and twice with dielectric-dependent PBE0, 6 runs (103 atoms): 491 to 1,050 s each on 16 vCPUs (AMD EPYC, Intel Xeon).", "melt and quench of the insulator on the channel with PET-MAD, 10 runs (285 atoms): 901 to 3,392 s each on 16 vCPUs (AMD EPYC, Intel Xeon).", "r²SCAN relaxation of the stack in our DFT code, 10 runs (375 atoms): 395 to 2,029 s each on 16 vCPUs (AMD EPYC, Intel Xeon)."]}